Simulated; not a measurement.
{"formula": "ZnTa2O6", "space_group": "P4_2/mnm", "property": "the electronic and static permittivities, Born charges and optical vibrations at Γ", "method": {"name": "the dielectric response, starting from the crystal as relaxed in r²SCAN+D3", "program": "our DFT code", "run_in": "r²SCAN+D3", "as_run": ["Our DFT code calculated the response to a field and the vibrations at Γ by perturbation theory in r²SCAN+D3, for the relaxed crystal. The k-mesh may be coarse for the vibrations. It wasn't refined further, since a small error in their forces would change the static permittivity by under 4%."], "by_quantity": ["birefringence: r²SCAN+D3, of the electrons alone, at long wavelengths; in size", "refractive index: r²SCAN+D3, of the electrons alone, at long wavelengths"], "in_general": "Perturbation theory gives the electronic permittivity and, except in most magnets, the Born charges. Where it can't take the ground state's functional, another stands in. Harmonic vibrations give the ions' part. Against measurements, r²SCAN's electronic permittivity was typically 5% off (HSE06's 2%), at worst 31% high or 66% low, and the top frequency 3%. Across 120 crystals, r²SCAN's static permittivity was typically 4% off below 20, and 21% above. Our DFT code gives the electrons' response and force constants. A repeat uses VASP. Our own scripts take slopes where runs give only forces or Berry phases, impose symmetry and sum rules, find the modes, and apply Gonze and Lee's formulas.", "caveats": ["This is the trirutile form. The usual form is orthorhombic, so a measurement may be of that."]}, "caution": "Some of these results are doubtful; see the notes after them.", "structure": {"cell": {"a": 4.726, "c": 9.174}, "sites": [["Zn", "2a", 0, 0, 0], ["Ta", "4e", 0, 0, 0.3321], ["O", "4f", 0.3104, 0.3104, 0], ["O", "8j", 0.2959, 0.2959, 0.3234]], "relaxed_in": "r²SCAN+D3", "starting_structure": "a calculated one from the Materials Cloud three-dimensional crystals database, as copied in the data set Massive Atomic Diversity"}, "values": {"electronic_permittivity": 5.1, "static_permittivity": 37.8, "refractive_index": 2.258, "birefringence": 0.079, "lowest_optical_vibration_at_Γ_in_cm⁻¹": 31, "highest_vibration_at_Γ_without_the_longitudinal_shift_in_cm⁻¹": 897, "highest_vibration_at_Γ_with_the_longitudinal_shift_in_cm⁻¹": 897}, "notes_on_the_results": {"notes": ["Our DFT code calculated the response to a field and the vibrations at Γ by perturbation theory in r²SCAN+D3, for the relaxed crystal. The k-mesh may be coarse for the vibrations. It wasn't refined further, since a small error in their forces would change the static permittivity by under 4%.", "Electronic permittivity ε∞, with the ions held: 4.98 in the plane of a and b and 5.34 along c, with a mean of 5.10. Well below the gap and above the vibrations, the mean gives a refractive index of 2.258, and the birefringence is 0.079, with the higher index for a field along c.", "Born charges in e, as means over directions: Zn +2.64 (principal values +2.29, +2.80 and +2.84), Ta +7.29 (principal values +6.23, +7.78 and +7.87), O1 −2.69 (principal values −4.03, −2.78 and −1.25), O2 −2.96 (principal values −5.42, −2.13 and −1.35).", "Static permittivity, with the ions free and the cell held: 38.5 in the plane of a and b and 36.5 along c, with a mean of 37.8. Of the 32.8 that the ions add to the mean, 13.7 comes from the vibration at 205 cm⁻¹ (kinetic energy 71% O and 23% Ta), 8.49 from that at 268 cm⁻¹ (73% O and 25% Ta) and 4.00 from that at 161 cm⁻¹ (79% Zn and 12% O). The lowest vibration that adds 0.1 or more is at 97 cm⁻¹ (76% Zn and 22% Ta), and adds 0.48. The polar vibrations' mean frequency, weighted by what each adds and taken over inverse squares, is 213 cm⁻¹.", "Optical vibrations at Γ, without the longitudinal shift, run from 31 to 897 cm⁻¹, and number 51. The lowest one's kinetic energy is 99% Ta, and the highest one's 99% O. With the field that a long polar wave brings, the polar vibrations reach 887 cm⁻¹ at most, so the highest frequency is still the 897 of one that isn't polar."]}, "run_times": {"this_calculation": ["Our DFT code, r²SCAN+D3 DFPT Γ-point phonons, permittivity and Born charges with their ground state (18 atoms, 75 k-points, 75-point k-mesh for the density and further k-points of its own for the field's response): 22 s on 16 vCPUs (AMD EPYC)."]}}